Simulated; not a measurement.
{"title": "A matched pair for the selective deposition of Mo: MoO₂Cl₂, with pyrrole as the inhibitor, on TiN(100) and on Al₂O₃", "precursor": "MoO₂Cl₂ [dichlorodioxomolybdenum]", "inhibitor": "pyrrole", "co-reactant": "H₂ [hydrogen]", "series": ["Selective deposition: MoO₂Cl₂ [dichlorodioxomolybdenum], after each inhibitor, on two surfaces. The first is bare TiN(100), and the second is amorphous Al₂O₃ with 7.2 OH per nm²"], "method": "Plane-wave PAW DFT, on periodic slabs. Learned potentials quenched any glass and proposed the poses and paths, and r²SCAN+rVV10 refined the lowest, so it gives the structures, bond lengths and charges. The other functionals' energies are single points on those structures, with hybrids only where the slab has a gap. A lower pose or path may exist, and only a few sorts of first reaction were searched. On a layer those were up to three sorts at what is left of the surface, and one attack on the inhibitor.", "known_errors": "Such calculations failed our test of whether they predict a measured selectivity. A kinetic rule, which we fixed beforehand, turned their energies into a call of growth on one surface, on the other, or with no selectivity. It was right for 22 of 50 published cases (44%), where always saying “no selectivity” is right for 25. Of the 25 selective cases it got 6 and had 3 backwards, and it called 9 of the other 25 selective. Where all the functionals agreed it was right for 19 of 38. On 24 further cases it got 11, as does that same guess. This tests the slabs, the energies and that rule together, and says nothing of any one energy's accuracy. The simpler comparisons of rates that are given here weren't tested themselves, and neither they nor the methods' agreement should be read as a forecast of whether or where a film grows. Each surface is one small, ideal patch, which is taken to stay as it is. A rate is that of the most reactive site that was found, however scarce, so a face with few such sites can seem as reactive as one with many. Steps, grain boundaries, dirt, later reactions, the precursor's decomposition in the gas and the growth of nuclei are left out, so a ratio of first steps' rates isn't a film's selectivity. This method's transition states missed our check against measurements: r²SCAN+rVV10 put 18 of 19, mostly of small molecules on silicon and metals, lower against the gas than experiments do, and was off by 0.38 eV on average (76% of their mean size, or 3.7 decades in a rate at 250 °C), and rev-vdW-DF2 by 0.30 eV (59%). A second check judged r²SCAN+rVV10's mean errors by pass marks that we fixed beforehand. Its measurements are mostly of small molecules, and its desorptions mostly of weakly bound ones, near 200 K. The 55 free-energy barriers to desorption from metals were 22% off, mostly too high, which passes, but is no better than guessing one value for all (rev-vdW-DF2 was 30% off, mostly too low, and misses). Without Au and Ag r²SCAN+rVV10's error is 32%, which would miss. The 31 on bare oxides and graphite were 18% off, which passes (rev-vdW-DF2 was 29% off, and misses). The 20 prefactors of desorption were 1.5 decades off, mostly too high, which only just passes, but is no better than guessing one value for all. The 16 free-energy barriers to a first reaction on metals were 26% off, mostly too low, which misses (rev-vdW-DF2 was 26% off, mostly too low, and misses). The 14 free-energy barriers to a layer's decomposition on metals were 51% off, mostly too high, which misses, and is no better than guessing one value for all (rev-vdW-DF2 was 50% off, and misses). The worst was four times too high, in a perfect layer that left its fragments no free site, and 3 more layers gave no value. The 10 chances that a precursor reacts at a collision were 4.2 decades off, too high in 8, which misses, and is no better than guessing one value for all (rev-vdW-DF2 was 4.0 decades off, too high in 8, and misses). About half of those references are our estimates from the dose that saturates a face, whereas the calculation is for its best site. The 12 chances that H₂ or CH₄ reacts at a collision with a metal were 1.6 decades off, too high in 12, which passes (rev-vdW-DF2 was 1.0 decades off, too high in 10, and passes). The 43 full layers' densities were 27% off, which misses. On metals the outcome was right for 42 of 43 molecules that react on heating, and 18 of 27 that leave whole, which misses. Another 5 of its slowest cases hadn't ended. No rate was checked for a precursor of Mo, Ru or Hf, on a native oxide, or for any precursor on a layer. The Al₂O₃ slab isn't in its lowest form. The values here count from the slab as it was prepared, unless they say otherwise.", "definitions": "Energies are electronic ones, in eV, with no zero-point term. A binding energy, a top and a reaction energy count from the surface and the molecule apart, and are negative where they lie lower. A reaction's top is its highest saddle, or what stands in for one, and its products may lie higher still. Its barrier is that top above the whole molecule's bound state, as it's given. No barrier was searched between that state and the gas or a path's start, so the desorption barrier is taken as the binding's size. A reaction's values are those of the site where its path was followed, and its product may lie lower at another. A table of the fastest reaction's rates takes each method's own fastest at each temperature. But on a layer each reaction's way in from the gas was followed too, and gives the top where it's the harder step. A layer's loss counts from the intact layer, with any co-reactant apart. It's that of one of the better-held molecules, so a weaker one may go sooner, and the last ones later. A method that has no value for it is given r²SCAN+rVV10's in the fates. Those and the uptakes are a freshly dosed layer's, before any co-reactant. A star marks what is bound to the surface, and ·H a molecule or ligand that has taken up a hydrogen.", "rates": {"about": "Rates are by transition-state theory, from each named method's energies on r²SCAN+rVV10's structures, with a value for each temperature. The spread is the range of the methods' logarithms. rev-vdW-DF2 and optB88-vdW are close kin, so their agreement shows little. Gases are ideal, with their translation, rigid rotation, symmetry number and spin. Calculated vibrations are r²SCAN+rVV10's harmonic ones, of the whole molecule and of the surface's light atoms that it engages. A small imaginary one counts as real, and any under 50 cm⁻¹ is raised to that. Estimated vibrations come from a rule of ours, which turns a gas's rigid motions into soft vibrations and is fitted to calculated ones, so their prefactors are only typical ones. On 919 calculated states, most of them outside that fit, it misses the free energy's thermal part by 12% on average (about 13-fold in a rate at 280 °C), and by far more with bulky ligands, so it's shifted to match a like calculated state where there is one. Every site is taken to cover 0.2 nm², to match the calculated one, to ignore its neighbours and to trap each molecule that strikes it while it's empty. Desorption follows from that by detailed balance. “At once” marks a constant over kT/h, about 10¹³ s⁻¹, where this theory fails and no spread is given. A reaction's rate is how fast an unreacted site is converted for good, if that were its only reaction. A product can fall back until its by-product leaves, or until a further step uses it up, which is assumed to take a second. Only the time that a site spends unreacted is counted, so a rate can exceed that step's. A layer's group that leaves as a molecule counts as lost only once it's in the gas. An H atom that splits off an arriving molecule on a metal is assumed not to return. The rate includes the wait for a molecule, so it can't exceed the collisions, and methods that all reach that limit may still differ on the barrier. Tunnelling, other conformers and a weakly bound molecule's free gliding are left out, so the spread isn't the whole error. These are single steps on an ideal face, and not rates of growth.", "celsius": [250, 400, 550], "pressures_Pa": {"precursor": 10, "inhibitor": 100, "co-reactant": 100}}, "surfaces": {"TiN(100)": {"is": "bare TiN(100)", "work_function_eV": {"r²SCAN+rVV10": 2.79}}, "Al₂O₃": {"is": "amorphous Al₂O₃ with 7.2 OH per nm²", "note": "This is one patch of 1.1 nm² of one glass, whose sites differ from each other and from other patches'.", "slab's_band_edges_from_the_vacuum_eV": {"r²SCAN+rVV10": {"highest_filled": -6.72, "lowest_empty": -2.14}, "HSE06-D3(BJ)": {"highest_filled": -7.6, "lowest_empty": -1.92}}}}, "precursor_on_the_clean_surfaces": {"TiN(100)": {"cell": "1.16 nm², 104 atoms before the gas, 3×3 k-points and 540 eV", "whole_molecule": {"held_by": "2 bonds between its O and the face's Ti, 1 bond between its Mo and the face's N and 2 bonds between its Cl and the face's Ti", "shortest_distances_Å": {"its O to the face's Ti": 1.91, "its Mo to the face's N": 2.03, "its Cl to the face's Ti": 2.45}, "its_most_stretched_bond": "Mo–Cl, by 13%", "bader_charge_of_the_bound_molecule_e": -1.6, "binding_energy_eV": {"r²SCAN+rVV10": -4.87, "rev-vdW-DF2": -4.16, "optB88-vdW": -4.36, "spread": "0.71 eV (15%)"}, "vibrations": "calculated", "desorption": {"log10_prefactor_per_second_at_400_C": 18.5, "log10_rate_constant_per_second": {"r²SCAN+rVV10": [-27.1, -16.9, -10.5], "rev-vdW-DF2": [-20.3, -11.6, -6.1], "optB88-vdW": [-22.2, -13.1, -7.4], "spread": [6.8, 4.4]}}}, "fastest_reaction_by_r²SCAN+rVV10_at_400_C": {"equation": "MoO₂Cl₂ → MoO₂Cl* + Cl*", "doubts": ["Some of these results are doubtful; see the notes after them."], "sort": "scission of its Mo–Cl bond", "lengths_at_its_top_Å": {"Mo–Cl, parting": 4.0}, "bader_charge_of_the_gas's_atoms_at_its_end_e": -1.69, "barrier_eV": {"r²SCAN+rVV10": 0.91, "rev-vdW-DF2": 0.9, "optB88-vdW": 0.88, "spread": "0.03 eV (3%)"}, "top_eV": {"r²SCAN+rVV10": -3.95, "rev-vdW-DF2": -3.25, "optB88-vdW": -3.48, "spread": "0.70 eV (18%)"}, "reaction_energy_eV": {"r²SCAN+rVV10": -4.26, "rev-vdW-DF2": -3.53, "optB88-vdW": -3.77, "spread": "0.73 eV (17%)"}, "vibrations": "calculated", "log10_prefactor_per_second_at_400_C": 12.6, "notes_on_the_results": {"doubts": ["By r²SCAN+rVV10 at 400 °C its product mostly falls back, so its rate rests on the assumed further step, and would be higher if that is quicker."]}}, "log10_rate_of_the_fastest_reaction_per_site_per_second": {"r²SCAN+rVV10": [-4.0], "rev-vdW-DF2": [-5.5, -4.2, -3.3], "optB88-vdW": [-5.2, -3.9, -3.1]}}, "Al₂O₃": "It isn't given here."}, "inhibitor_on_the_clean_surfaces": {"TiN(100)": {"cell": "1.16 nm², 104 atoms before the gas, 3×3 k-points and 510 eV", "whole_molecule": {"held_by": "no bond or hydrogen bond, going by distances", "shortest_distances_Å": {"its C to the face's Ti": 2.96}, "bader_charge_of_the_bound_molecule_e": 0.01, "binding_energy_eV": {"r²SCAN+rVV10": -0.8, "rev-vdW-DF2": -0.67, "optB88-vdW": -0.77, "spread": "0.13 eV (16%)"}, "vibrations": "calculated", "desorption": {"log10_prefactor_per_second_at_400_C": 15.8, "log10_rate_constant_per_second": {"r²SCAN+rVV10": [9.4, 10.9, 11.8], "rev-vdW-DF2": [10.7, 11.9, 12.6], "optB88-vdW": [9.7, 11.1, 11.9], "spread": [1.3, 1.0, 0.8]}}}, "fastest_reaction_by_r²SCAN+rVV10_at_400_C": {"equation": "pyrrole → NC₄H₄* + H*, by N–H scission, with the H going to the face's N", "doubts": ["Some of these results are doubtful; see the notes after them."], "sort": "scission of its N–H bond at the face's N", "lengths_at_its_top_Å": {"N–H, parting": 1.37, "H–N, forming": 1.22}, "bader_charge_of_the_gas's_atoms_at_its_end_e": -0.34, "barrier_eV": {"r²SCAN+rVV10": 0.57, "rev-vdW-DF2": 0.61, "optB88-vdW": 0.65, "spread": "0.08 eV (14%)"}, "vibrations": "calculated", "log10_prefactor_per_second_at_400_C": 12.6, "notes_on_the_results": {"doubts": ["By r²SCAN+rVV10 at 400 °C its H could return within a second, so its rate holds only if that H is carried off."]}}, "other_reactions": [{"equation": "pyrrole → C₄H₄N* + H*, by C–H scission, with the H going to the face's N", "notes_on_the_results": {"doubts": ["At 400 °C its product mostly falls back."]}}, {"equation": "pyrrole → C₄H₄N* + H*, by C–H scission, on the face's metal atoms"}]}, "Al₂O₃": {"cell": "1.11 nm², 111 atoms before the gas, 1×1 k-points and 540 eV", "doubts": ["Some of these results are doubtful; see the notes after them."], "whole_molecule": {"held_by": "1 hydrogen bond between its H and the face's O", "shortest_distances_Å": {"its H to the face's O": 1.87}, "bader_charge_of_the_bound_molecule_e": 0.02, "binding_energy_eV": {"r²SCAN+rVV10": -0.99, "rev-vdW-DF2": -0.9, "optB88-vdW": -1.05, "HSE06-D3(BJ)": -1.08, "ωB97M-V": -1.0, "spread": "0.18 eV (18%)"}, "vibrations": "calculated", "desorption": {"log10_prefactor_per_second_at_400_C": 16.3, "log10_rate_constant_per_second": {"r²SCAN+rVV10": [8.1, 10.0, 11.1], "rev-vdW-DF2": [9.1, 10.7, 11.7], "optB88-vdW": [7.6, 9.6, 10.8], "HSE06-D3(BJ)": [7.3, 9.3, 10.6], "ωB97M-V": [8.0, 9.9, 11.1], "spread": [1.4, 1.1]}}}, "fastest_reaction_by_r²SCAN+rVV10_at_400_C": {"equation": "OH* + pyrrole → NC₄H₄* + H₂O", "sort": "condensation of its N–H with the face's O–H group", "lengths_at_its_top_Å": {"N–H, parting": 1.39, "H–O, forming": 1.16, "Al–N, forming": 2.13}, "barrier_eV": {"r²SCAN+rVV10": 1.0, "rev-vdW-DF2": 1.07, "optB88-vdW": 1.11, "HSE06-D3(BJ)": 1.07, "ωB97M-V": 1.08, "spread": "0.11 eV (11%)"}, "desorption_barrier_of_the_by_product_eV": {"r²SCAN+rVV10": 1.11, "rev-vdW-DF2": 0.94, "optB88-vdW": 0.99, "HSE06-D3(BJ)": 1.0, "ωB97M-V": 1.03, "spread": "0.17 eV (15%)"}, "vibrations": "calculated", "log10_prefactor_per_second_at_400_C": 11.6}, "other_reactions": [{"equation": "pyrrole → NC₄H₄* + H*, by N–H scission", "notes_on_the_results": {"doubts": ["At 400 °C its product mostly falls back."]}}], "notes_on_the_results": {"doubts": ["One of the face's protons moved to, or well towards, another atom under the bound molecule. The binding includes that, and no barrier to it was searched for."]}}}, "inhibitor_layers": {"TiN(100)": {"form": "a layer of C₄H₄N from pyrrole, held by N–Ti bonds (pyrrole → C₄H₄N* + ½ H₂)", "molecules_in_the_cell": 7, "molecules_per_nm2": 3.9, "height_Å": 4.4, "bonds_to_the_face": {"C–Ti": {"for_each_molecule": 0.4}, "N–Ti": {"for_each_molecule": 1.0, "mean_Å": 2.07}}, "share_of_the_face_hidden_from_above": 0.86, "widest_opening_with_one_missing_Å": 3.9, "energy_of_adding_the_first_eV": {"r²SCAN+rVV10": -1.28, "rev-vdW-DF2": -1.03, "optB88-vdW": -1.18, "spread": "0.25 eV (20%)"}, "loss_by_H₂": {"equation": "C₄H₄N* + H₂ → pyrrole + H*", "doubts": ["Some of these results are doubtful; see the notes after them."], "top_eV": {"r²SCAN+rVV10": 0.74, "rev-vdW-DF2": 0.79, "optB88-vdW": 0.79, "spread": "0.05 eV (7%)"}, "reaction_energy_with_the_by_product_in_the_gas_eV": {"r²SCAN+rVV10": 1.05, "rev-vdW-DF2": 0.96, "optB88-vdW": 1.14, "spread": "0.18 eV (17%)"}, "vibrations": "calculated", "log10_rate_per_molecule_per_second": {"r²SCAN+rVV10": [-4.5, -1.6], "rev-vdW-DF2": [-4.9, -3.0], "optB88-vdW": [-5.0, -3.1, -1.9]}, "notes_on_the_results": {"doubts": ["A path with a saddle 0.15 eV lower was passed over, for its poorer product or its other stages.", "This is of H₂'s binding. The face has rearranged under the bound molecule, in that 1 of its Ti–C bonds parted. The binding includes that, and no barrier to it was searched for."]}}}, "Al₂O₃": {"form": "a layer of C₄H₄N from pyrrole, held by N–Al bonds, in place of some of the face's OH (pyrrole + OH* → C₄H₄N* + H₂O)", "molecules_in_the_cell": 3, "height_Å": 2.5, "bonds_to_the_face": {"N–Al": {"for_each_molecule": 1.0, "mean_Å": 1.89}}, "hydrogen_bonds": {"the face's O–H to its N": {"for_each_molecule": 0.3, "mean_Å": 2.15}}, "share_of_the_face_hidden_from_above": 0.63, "widest_opening_from_above_Å": 4.7, "widest_opening_with_one_missing_Å": 5.8, "face's_protons_left_in_the_cell": {"O–H": 5}, "energy_of_adding_the_first_eV": {"r²SCAN+rVV10": 0.09, "rev-vdW-DF2": 0.14, "optB88-vdW": 0.05, "HSE06-D3(BJ)": -0.05, "ωB97M-V": -0.01, "spread": "0.19 eV"}, "loss_by_heat": {"equation": "C₄H₄N* + H* → pyrrole", "top_eV": {"r²SCAN+rVV10": 0.62, "rev-vdW-DF2": 0.57, "optB88-vdW": 0.58, "HSE06-D3(BJ)": 0.67, "ωB97M-V": 0.71, "spread": "0.14 eV (23%)"}, "reaction_energy_with_the_by_product_in_the_gas_eV": {"r²SCAN+rVV10": 0.53, "rev-vdW-DF2": 0.36, "optB88-vdW": 0.48, "HSE06-D3(BJ)": 0.63, "ωB97M-V": 0.55, "spread": "0.27 eV (51%)"}, "vibrations": "calculated", "log10_rate_per_molecule_per_second": {"r²SCAN+rVV10": [8.2, 9.3, 10.0], "rev-vdW-DF2": [8.7, 9.7, 10.3], "optB88-vdW": [8.6, 9.6, 10.2], "HSE06-D3(BJ)": [7.7, 8.9, 9.7], "ωB97M-V": [7.3, 8.6, 9.4], "spread": [1.4, 1.1, 0.9]}}, "loss_by_H₂": {"equation": "C₄H₄N* + H₂ → pyrrole + H*", "doubts": ["Some of these results are doubtful; see the notes after them."], "top_eV": {"r²SCAN+rVV10": 1.59, "rev-vdW-DF2": 1.67, "optB88-vdW": 1.72, "HSE06-D3(BJ)": 1.56, "ωB97M-V": 1.69, "spread": "0.16 eV (10%)"}, "reaction_energy_with_the_by_product_in_the_gas_eV": {"r²SCAN+rVV10": 1.58, "rev-vdW-DF2": 1.5, "optB88-vdW": 1.68, "HSE06-D3(BJ)": 1.54, "ωB97M-V": 1.54, "spread": "0.18 eV (11%)"}, "vibrations": "calculated", "log10_rate_per_molecule_per_second": {"r²SCAN+rVV10": [-12.5, -9.0, -6.8], "rev-vdW-DF2": [-13.4, -9.7, -7.3], "optB88-vdW": [-13.8, -10.0, -7.6], "HSE06-D3(BJ)": [-12.3, -8.8, -6.6], "ωB97M-V": [-13.5, -9.8, -7.4], "spread": [1.5, 1.2, 1.0]}, "notes_on_the_results": {"doubts": ["A stretch of its way has no located saddle, and a higher one may lie there."]}}, "notes_on_the_results": {"doubts": ["By r²SCAN+rVV10 this form wouldn't be taken up in 100 s at 100 Pa and then stay for a second, between 100 and 300 °C, so the layer may not form."]}}}, "precursor_on_a_full_layer": {"TiN(100)": {"cell": "1.78 nm², with 223 atoms in the slab and its layer, 2×2 k-points and a cutoff of 540 eV", "doubts": ["Some of these results are doubtful; see the notes after them."], "not_searched": ["The products of scission of its Mo–Cl bond didn't keep their bonds as DFT relaxed them."], "whole_molecule": {"held_by": "bonding of its O to the face's Ti, bonding of its Cl to the face's Ti and bonding of its Mo to an inhibitor's C", "shortest_distances_Å": {"its Cl to the face's Ti": 2.5, "its O to the face's Ti": 1.9}, "height_of_its_Mo_above_the_undisturbed_layer's_highest_heavy_atom_Å": -1.3, "bader_charge_of_the_bound_molecule_e": -1.2, "binding_energy_eV": {"r²SCAN+rVV10": -2.4, "rev-vdW-DF2": -1.62, "optB88-vdW": -1.97, "spread": "0.78 eV (32%)"}, "vibrations": "estimated", "desorption": {"log10_prefactor_per_second_at_400_C": 19.1, "log10_rate_constant_per_second": {"r²SCAN+rVV10": [-3.4, 1.7, 4.8], "rev-vdW-DF2": [4.2, 7.5, 9.6], "optB88-vdW": [0.8, 4.9, 7.5], "spread": [7.6, 5.8, 4.8]}}}, "fastest_reaction_by_r²SCAN+rVV10_at_400_C": {"equation": "[C₄H₄N]* + MoO₂Cl₂ → Cl* + [C₄H₄N]MoO₂Cl*, where the inhibitor's group is in square brackets", "doubts": ["Some of these results are doubtful; see the notes after them."], "sort": "an attack at the N that anchors the inhibitor, with a ligand going to the face's Ti", "lengths_at_its_top_Å": {"Mo–Cl, parting": 3.53, "Mo–N, forming": 2.03, "Cl–Ti, forming": 2.31}, "barrier_eV": {"r²SCAN+rVV10": 0.95, "rev-vdW-DF2": 0.63, "optB88-vdW": 0.65, "spread": "0.32 eV (34%)"}, "top_eV": {"r²SCAN+rVV10": -1.46, "rev-vdW-DF2": -0.99, "optB88-vdW": -1.32, "spread": "0.47 eV (32%)"}, "reaction_energy_eV": {"r²SCAN+rVV10": -1.93, "rev-vdW-DF2": -1.4, "optB88-vdW": -1.73, "spread": "0.53 eV (27%)"}, "vibrations": "estimated", "log10_prefactor_per_second_at_400_C": 13.2, "notes_on_the_results": {"doubts": ["By r²SCAN+rVV10 at 400 °C its product mostly falls back, so its rate rests on the assumed further step, and would be higher if that is quicker.", "Other bonds changed too, or an inhibitor was pushed up, and the energies include that.", "The single point of the reaction's top lies 0.18 eV below the run that made its structure, so the two are probably in different electronic states."]}}, "log10_rate_of_the_fastest_reaction_per_site_per_second": {"rev-vdW-DF2": [-2.4, -5.0, -6.9], "optB88-vdW": [-2.3, -4.8]}, "notes_on_the_results": {"doubts": ["The search moved inhibitors by up to 1.8 Å across the face, and the energies include that. No barrier to those moves was calculated, so the layer may block more than this shows."]}}, "Al₂O₃": {"note": "These take the layer as given, though r²SCAN+rVV10 doesn't show it to stay at 250 or 400 or 550 °C.", "cell": "1.11 nm², with 132 atoms in the slab and its layer, 1×1 k-points and a cutoff of 540 eV", "whole_molecule": {"held_by": "bonding of its O to the face's Al and hydrogen bonding of its O to the face's H", "shortest_distances_Å": {"its O to the face's H": 1.92, "its O to the face's Al": 1.95}, "height_of_its_Mo_above_the_undisturbed_layer's_highest_heavy_atom_Å": -0.3, "bader_charge_of_the_bound_molecule_e": -0.2, "binding_energy_eV": {"r²SCAN+rVV10": -1.06, "rev-vdW-DF2": -0.97, "optB88-vdW": -1.17, "HSE06-D3(BJ)": -1.04, "spread": "0.20 eV (19%)"}, "vibrations": "estimated", "desorption": {"log10_prefactor_per_second_at_400_C": 17.7, "log10_rate_constant_per_second": {"r²SCAN+rVV10": [7.5, 9.8, 11.2], "rev-vdW-DF2": [8.3, 10.4, 11.8], "optB88-vdW": [6.4, 9.0, 10.5], "HSE06-D3(BJ)": [7.6, 9.9, 11.3], "spread": [1.9, 1.4, 1.3]}}}, "fastest_reaction_by_r²SCAN+rVV10_at_400_C": {"equation": "O–H* + MoO₂Cl₂ → O–MoO₂Cl* + HCl", "doubts": ["Some of these results are doubtful; see the notes after them."], "sort": "exchange of its Cl with the face's O–H", "lengths_at_its_top_Å": {"O–H, parting": 1.36, "H–Cl, forming": 1.45, "Mo–O, forming": 1.85}, "barrier_eV": {"r²SCAN+rVV10": 1.2, "rev-vdW-DF2": 1.19, "optB88-vdW": 1.19, "HSE06-D3(BJ)": 1.15, "spread": "0.05 eV (4%)"}, "top_eV": {"r²SCAN+rVV10": 0.14, "rev-vdW-DF2": 0.22, "optB88-vdW": 0.02, "HSE06-D3(BJ)": 0.1, "spread": "0.20 eV (143%)"}, "reaction_energy_with_the_by_product_in_the_gas_eV": {"r²SCAN+rVV10": 0.09, "rev-vdW-DF2": 0.12, "optB88-vdW": -0.04, "HSE06-D3(BJ)": -0.04, "spread": "0.16 eV"}, "desorption_barrier_of_the_by_product_eV": {"r²SCAN+rVV10": 0.3, "rev-vdW-DF2": 0.29, "optB88-vdW": 0.33, "HSE06-D3(BJ)": 0.31, "spread": "0.04 eV (13%)"}, "vibrations": "calculated and estimated", "log10_prefactor_per_second_at_400_C": 13.2, "notes_on_the_results": {"doubts": ["Other bonds changed too, or an inhibitor was pushed up, and the energies include that."]}}, "log10_rate_of_the_fastest_reaction_per_site_per_second": {"r²SCAN+rVV10": [-1.6, -1.4, -1.2], "rev-vdW-DF2": [-2.4, -2.0, -1.7], "optB88-vdW": [-0.5, -0.5, -0.5], "HSE06-D3(BJ)": [-1.2, -1.1, -1.0], "spread": [1.9, 1.5, 1.2]}, "other_reactions": [{"equation": "[C₄H₄N]* + MoO₂Cl₂ → Cl* + [C₄H₄N]MoO₂Cl, where the inhibitor's group is in square brackets", "doubts": ["Some of these results are doubtful; see the notes after them."], "r²SCAN+rVV10": {"reaction_energy_with_the_by_product_in_the_gas_eV": 0.3}, "notes_on_the_results": {"doubts": ["In the learned potential its products didn't keep the equation's bonds while they lay together on the surface, so only their energy apart is given.", "Other bonds changed too, or an inhibitor was pushed up, and the energies include that."]}}]}}, "precursor_on_a_layer_with_one_molecule_missing": {"TiN(100)": {"cell": "1.78 nm², with 214 atoms in the slab and its layer, 2×2 k-points and a cutoff of 540 eV", "not_searched": ["The products of scission of its Mo–Cl bond didn't keep their bonds as DFT relaxed them."], "whole_molecule": {"held_by": "bonding of its O to the face's Ti, bonding of its Mo to an inhibitor's N and bonding of its Cl to the face's Ti", "shortest_distances_Å": {"its Cl to the face's Ti": 2.52, "its Mo to an inhibitor's N": 2.15, "its O to the face's Ti": 1.84}, "height_of_its_Mo_above_the_undisturbed_layer's_highest_heavy_atom_Å": -1.5, "bader_charge_of_the_bound_molecule_e": -0.7, "binding_energy_eV": {"r²SCAN+rVV10": -3.75, "rev-vdW-DF2": -3.08, "optB88-vdW": -3.32, "spread": "0.67 eV (18%)"}, "vibrations": "estimated", "desorption": {"log10_prefactor_per_second_at_400_C": 19.1, "log10_rate_constant_per_second": {"r²SCAN+rVV10": [-16.3, -8.4, -3.4], "rev-vdW-DF2": [-9.9, -3.4, 0.7], "optB88-vdW": [-12.2, -5.2, -0.8], "spread": [6.4, 5.0, 4.1]}}}, "fastest_reaction_by_r²SCAN+rVV10_at_400_C": {"equation": "[C₄H₄N]* + MoO₂Cl₂ → Cl* + [C₄H₄N]MoO₂Cl*, where the inhibitor's group is in square brackets", "doubts": ["Some of these results are doubtful; see the notes after them."], "sort": "an attack at the N that anchors the inhibitor, with a ligand going to the face's Ti", "vibrations": "estimated", "notes_on_the_results": {"doubts": ["A constrained structure stands in for its transition state, so its rate is rough. By r²SCAN+rVV10 at 400 °C its product mostly falls back, so its rate rests on the assumed further step, and would be higher if that is quicker.", "No top was located before its product, and none is given. A constrained structure beyond that product stands in for one in its rates, which would be about the same without it."]}}, "log10_rate_of_the_fastest_reaction_per_site_per_second": {"r²SCAN+rVV10": [0.5, 0.4, 0.3], "rev-vdW-DF2": [0.5, 0.4, 0.3], "optB88-vdW": [0.4, 0.3, 0.3], "spread": [0.1, 0.1, 0.0]}}}, "comparison": {"about": "These are calculated steps on ideal slabs, and no forecast of whether or where a film grows, even where the methods agree. A rule that we built on such steps called 22 of 50 published cases of selective deposition rightly (44%), where always saying “no selectivity” gets 25. What follows comes from the same states as the rates above. The precursor's uptake is how often an empty site gains it for at least a second. Where the bound molecule stays that long, every collision is assumed to count, less any that a calculated saddle before that state turns back. Otherwise it's the collisions times the chance of its likeliest reaction that leaves its central atom there. It has a range where a product can fall back or carry that atom off, or where the whole molecule, if it ignored its neighbours, would fill most sites but leaves within a second, as the further step that uses that state up takes a second or no time. Where r²SCAN+rVV10 has a by-product leave within that second, its calculated exit is the further step, and gives no range. By our own criterion the inhibitor stays where a lone molecule takes the layer's form within 100 s at 100 Pa, and then can't return to the gas within a second. A form that loses an H to a metal, or an acidic one to a bare metallic nitride's N or a metal's adsorbed O (whose hop to the metal is assumed), stays instead unless it's over 0.2 eV uphill in free energy, with that H adsorbed or gone as H₂ at 0.1 Pa, and always where we lack the H's energy. The layer is then taken to be complete, unless heat removes one of its molecules, or takes one over the top of a scission on a metal (other than a β hydrogen's), within a second, which may only thin it, and the precursor then has no rate. Nor has it where a form that wouldn't last crosses such a top, or loses one of two fragments other than H, sooner than it returns to the gas. Otherwise, where no form stays the surface is taken to be clean, though a few molecules may still break there, and where only another form does, whose layer wasn't calculated, the precursor has no rate. A layer is full by our own cut-off on what a further molecule gains, and a missing molecule's site is as it was before the inhibitor came. Further bonds, cross-links and reactions of a molecule's leftover ligands are left out, and only a few sorts of loss were searched. A form that has given off a by-product is assumed not to return, though on a hydroxylated oxide it might, by taking a neighbouring OH's proton.", "the_inhibitor's_fate": {"TiN(100)": {"note": "These leave out its decomposition, which has no calculated rate.", "r²SCAN+rVV10": ["stays unless it decomposes", "stays unless it decomposes", "stays unless it decomposes"], "rev-vdW-DF2": ["stays unless it decomposes", "stays but may not fill its layer", "stays but may not fill its layer"], "optB88-vdW": ["stays unless it decomposes", "stays unless it decomposes", "stays unless it decomposes"]}, "Al₂O₃": {"r²SCAN+rVV10": ["has no known fate (its layer's energies and a lone molecule's disagree)", "has no known fate (its layer's energies and a lone molecule's disagree)", "thins or decomposes"], "rev-vdW-DF2": ["has no known fate (its layer's energies and a lone molecule's disagree)", "has no known fate (its layer's energies and a lone molecule's disagree)", "has no known fate (its layer's energies and a lone molecule's disagree)"], "optB88-vdW": ["has no known fate (its layer's energies and a lone molecule's disagree)", "has no known fate (its layer's energies and a lone molecule's disagree)", "thins or decomposes"], "HSE06-D3(BJ)": ["has no known fate (its layer's energies and a lone molecule's disagree)", "has no known fate (its layer's energies and a lone molecule's disagree)", "thins or decomposes"], "ωB97M-V": ["has no known fate (its layer's energies and a lone molecule's disagree)", "has no known fate (its layer's energies and a lone molecule's disagree)", "thins or decomposes"]}}, "at_400_C": {}}, "run_times": {"about": "Measured hours of all the calculations that this pair draws on, most of which other records share. A card is a GPU.", "programs": ["dft", "dft", "PET-MAD-S 1.6.0", "simple-dftd3 1.7"], "r²SCAN+rVV10": {"core_hours": 1306.92}, "rev-vdW-DF2": {"core_hours": 128.8}, "optB88-vdW": {"core_hours": 123.54}, "HSE06-D3(BJ)": {"core_hours": 1.64, "card_hours": 0.18}, "ωB97M-V": {"core_hours": 3.49, "card_hours": 0.18}, "searches, and other runs": {"core_hours": 545.46, "card_hours": 0.24}}}